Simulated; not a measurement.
{"formula": "PbBrF", "space_group": "P4/nmm", "property": "the elastic constants, and the bulk, shear and Young's moduli", "method": {"name": "small strains, starting from the crystal as relaxed in revTPSS", "program": "VASP 6.6.1", "run_in": "revTPSS", "as_run": ["VASP strained the relaxed crystal, in revTPSS."], "by_quantity": ["bulk modulus: revTPSS, Hill's mean"], "in_general": "The cell is strained slightly along each independent direction, its atoms are relaxed, and the elastic constants are read from the stresses, in the ground state's own method and magnetic order. The moduli are Hill's means for a dense polycrystal at 0 K. They say how a perfect crystal gives at first, and nothing of when it yields or breaks. Our DFT code, VASP or ABINIT gives the forces and stresses, and our own scripts fit the constants to them. Outside our DFT code they also relax the atoms, and they correct VASP's stress for its cutoff."}, "notes": ["VASP strained the relaxed crystal, in revTPSS."], "values": {"bulk_modulus_in_GPa": 43, "shear_modulus_in_GPa": 19, "Young's_modulus_in_GPa": 49}, "structure": {"origin_choice": 2, "cell": {"a": 4.192, "c": 7.577}, "sites": [["Pb", "2c", 0.25, 0.25, 0.1922], ["Br", "2c", 0.25, 0.25, 0.6499], ["F", "2a", 0.75, 0.25, 0]], "relaxed_in": "revTPSS", "starting_structure": "a measured one from the Crystallography Open Database"}, "notes_on_the_results": {"notes": ["Elastic constants in GPa (atoms relaxed under strains of about 1%, x along a and y in the plane of a and b): C₁₁ = 75.4, C₁₂ = 39.8, C₁₃ = 35.3, C₃₃ = 42.5, C₄₄ = 21.7, C₆₆ = 30.8.", "A polycrystal, by Hill's mean: bulk modulus 43.4 GPa, shear modulus 18.6 GPa, Young's modulus 48.9 GPa, Poisson's ratio 0.31."]}, "run_times": {"this_calculation": ["The learned potential PET-OMat, finite-difference Hessian to precondition DFT's relaxation, 5 runs (6 atoms): 11 to 14 s each on 4 vCPUs (AMD EPYC), summing to 64 s.", "VASP, revTPSS relaxation in a fixed cell for the elastic constants, 2 runs (6 atoms, 128 k-points, 3 steps): 1.9 to 2.8 min each on 16 vCPUs.", "VASP, revTPSS relaxation in a fixed cell for the elastic constants, 3 runs (6 atoms, 128 k-points): from 2.5 min (2 steps) to 4.4 min (3 steps) on 4 vCPUs (AMD EPYC), summing to 10 min.", "Together these used 2.0 vCPU-hours."]}}